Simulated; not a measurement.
{"formula": "Ca2Ni6P5", "space_group": "I4/mmm", "property": "optical response and colour of a metal", "method": {"name": "r²SCAN", "program": "dft", "known_error": "In our tests on 21 metals, its reflectance near 633 nm missed the measured one by 4 percentage points in the median, but by 19 to 28 in copper, TiN and AuAl₂, and in an earlier test by 38 in VN."}, "notes": ["The spectrum is that of independent particles, without local fields or spin–orbit coupling. The free electrons' damping isn't calculated, but taken as 0.1 eV. The transitions between bands are smeared by 0.1 eV, and their lifetimes, which would smooth peaks and dips, are left out.", "A reflectance is a flat surface's at normal incidence, and the colour is that of its mirror reflection in daylight. They and ε are means over polarisations. The film is free-standing and has that mean ε, and the sunlight is AM1.5G. The sphere is far smaller than the wavelength, and a value for a range is a mean over photon energy.", "The lowest plasmon is taken as the first energy at which ε₁ rises through zero with an ε₂ under 2, or under 5 if that zero is sharp. The strongest peak of energy loss can lie far higher. Over 8 eV ε₁ often grazes zero, so the plasmon can be many eV wide, and another zero could have counted. Its energy hasn't been tested against measurement."], "structure": {"cell": {"a": 3.846, "c": 23.719}, "sites": [["Ca", "4e", 0, 0, 0.1519], ["Ni", "4d", 0, 0.5, 0.25], ["Ni", "8g", 0, 0.5, 0.0533], ["P", "2a", 0, 0, 0], ["P", "4e", 0, 0, 0.3002], ["P", "4e", 0, 0, 0.3978]], "relaxed_in": "r²SCAN", "starting_structure": "a calculated one, made by putting other elements into a structure from the Materials Project or the Crystallography Open Database and relaxing it with the learned potential PET-OMat"}, "values": {"unscreened_plasma_energy_of_free_electrons_eV": 4.08, "least_unscreened_plasma_energy_over_polarisations_eV": 3.16, "polarisation_of_plasmon_and_onset": "across c", "lowest_plasmon_eV": 19.0, "interband_onset_eV": null, "reflectance_percent": {"450 nm": 37, "550 nm": 43, "633 nm": 41, "650 nm": 41}, "permittivity_at_633_nm": {"ε1": 1.4, "ε2": 11}, "interband_ε2": {"0.5 eV": 62, "0.75 eV": 35, "1 eV": 23, "1.25 eV": 15, "1.5 eV": 12, "2 eV": 11, "3 eV": 10, "5 eV": 7.2}, "colour_CIELAB": {"L*": 71, "a*": -1, "b*": 6, "C*": 6}, "sunlight_absorbed_by_an_opaque_piece_percent": 46, "daylight_through_a_10_nm_film_percent": 39, "width_of_hyperbolic_range_eV": 0.0, "absorption_of_a_small_sphere_in_water_um2_per_um3": {"400 to 700 nm": 20, "700 to 1350 nm": 9.4}, "mean_interband_ε2_from_800_to_2500_nm": 27}, "ground_state": {"method": "r²SCAN", "program": "dft", "energy_above_hull_meV_per_atom": 16, "magnetic_order": "none"}, "notes_on_the_results": {"notes": ["The free electrons' plasma energy is 4.08 eV (4.5 across c and 3.2 along c). The plasmon is given for light polarised across c, where the crystal conducts best. That polarisation's ε₁ first rises through zero at 1.79 eV, but with an ε₂ of 9.0 that is too damped to count as a plasmon. The lowest zero that is sharp, or has little loss, is the plasmon at 19.00 eV.", "For light polarised across c, the ε₂ of the transitions between bands is already over 1 at 0.3 eV, the lowest energy that is looked at, so no onset is given. A clear window, in which it stays under 1 just above the plasmon, is looked for only where the plasmon lies under 5 eV.", "At 633 nm, by axis, ε is 2.3 + 9.6i across c and −0.19 + 14i along c. Depending on the polarisation, it reflects 38% across c and 49% along c, a contrast of 11 points.", "The absorption of a small sphere of it in water has no strong, clear peak between 0.5 and 5 eV, but rises to 56 μm² per μm³ by 5 eV. The sphere's plasmon needs ε₁ near −3.5 and a small ε₂.", "From 1.80 eV to 2.62 eV, ε₁ is negative for one polarisation and positive for another, and that is the widest of several such stretches. But to count as hyperbolic it has to be larger in size than ε₂ in both, and no such range is 0.05 eV wide. Within that stretch it comes nearest at 2.40 eV, where ε is 3.0 + 9.2i across c and −3.0 + 9.5i along c."]}, "run_times": {"this_property": ["r²SCAN single point with independent-particle optics (13 atoms, 400 k-points, 100-point k-mesh for the optics, 175 bands, k·p interpolation between the k-points): 1.7 min on 4 vCPUs (AMD EPYC)."]}}